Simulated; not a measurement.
{"formula": "CsAuI3", "space_group": "I4/mmm", "property": "the gap in a hybrid that is tuned to an exact condition in this crystal", "method": {"name": "an optimally tuned hybrid, starting from the crystal as relaxed in r²SCAN+rVV10", "program": "Our DFT code; Quantum ESPRESSO 7.5 and the patched development version 8.0dev_s227 for the tuning; Wannier90 4.0.3", "run_in": "an optimally tuned hybrid", "in_general": "It is a PBE-based variant of Wing et al.'s hybrid (arXiv:2012.03278). Exact exchange has a share 1/ε∞ at long range. At short range it is tuned until removing an electron from a valence Wannier function costs its level's depth. Elements beyond Ni bring spin–orbit coupling. On 16 simple solids' measured cells, ours missed measured gaps by 0.13 eV on average, 0.4 at worst, allowing for omitted zero-point motion. Quantum ESPRESSO gives the energies, Wannier90 the function, pydefect the images' term and our DFT code the bands. Our own scripts find the share and the function's level and spread, and take spin–orbit coupling and off-mesh edges from a simpler hybrid."}, "notes": ["The crystal as relaxed in r²SCAN+rVV10 was calculated, with no atom moved, in a hybrid based on PBE whose share of exact exchange changes smoothly with the distance between electrons, from one value to another, and is half-way at 1.3 Å. That distance, set by a range parameter of 0.2 per bohr, is held fixed. Quantum ESPRESSO and Wannier90 tuned the share, and our DFT code gave the bands.", "None of the solids behind this hybrid's stated error has an element beyond Ba, so its error here may be larger."], "caution": "Some of these results are doubtful; see the notes after them.", "values": {"band_gap_by_the_optimally_tuned_hybrid_in_eV": null, "excess_of_the_least_direct_gap_over_the_band_gap_by_the_optimally_tuned_hybrid_in_eV": null, "tuned_share_of_exact_exchange_at_short_range_in_%": 48.3, "spread_of_the_Wannier_function_that_it's_tuned_on_in_Å²": 2.5}, "structure": {"cell": {"a": 8.216, "c": 11.992}, "sites": [["Cs", "4d", 0, 0.5, 0.25], ["Au", "2a", 0, 0, 0], ["Au", "2b", 0, 0, 0.5], ["I", "4e", 0, 0, 0.2183], ["I", "8h", 0.2689, 0.2689, 0]], "relaxed_in": "r²SCAN+rVV10", "starting_structure": "a measured one from the Crystallography Open Database"}, "notes_on_the_results": {"notes": ["At long range the share is 8.5%, the inverse of the electronic permittivity, which by perturbation theory in r²SCAN is 11.8, the mean of the principal values 4.9, 15.2 and 15.2. One share is a rough description of screening that differs so much by direction.", "The share at short range was tuned on a Wannier function of the topmost isolated valence bands (13.5 per formula unit). Of the functions nearest to I, which make up 96% of the levels near the valence top, it had the highest mean level in a first trial. Its centre is at I, and its spread is 2.50 Å².", "In exact theory, taking an electron out of the highest filled level costs just that level's depth. A solid's bands are too spread out to show whether a hybrid obeys this, so it is asked of the function. In a cell of 40 atoms, with 0.14 eV added for the hole's periodic images, taking the electron out cost 0.45 eV more than the depth at a share of 23%, and 0.04 eV more than the depth at a share of 46%. A straight line through those gives the tuned share, 48.3%. An error of a tenth in the images' term would move that by 0.8 points.", "Band gap in the tuned hybrid, without spin–orbit coupling: 1.03 eV, indirect, from a point near k = (0.41, 0, 0.03) to a point near k = (0.49, 0, 0.01). At their nearest, the two edges' k-points lie 0.06 Å⁻¹ apart. The least direct gap is 1.07 eV, at a point near k = (0.45, 0, 0). Here k is in the reciprocal axes of the conventional cell.", "The gap with the coupling isn't given. With the coupling, r²SCAN's gap is 0.49 eV, but it may be one between inverted bands, which this hybrid would misjudge. In an ordinary gap the coupling makes about the same change in r²SCAN and in the hybrid, and that couldn't be shown here."]}, "run_times": {"this_calculation": ["Our DFT code, r²SCAN DFPT permittivity and Born charges with their ground state (10 atoms, 5×5×5 k-mesh, 9×9×9 k-mesh for the density and further k-points of its own for the field's response): 91 s on 16 vCPUs (AMD EPYC).", "pydefect, image-charge correction: 2 s on 4 vCPUs (Intel Xeon).", "Our DFT code, PBE-based global hybrid single point (10 atoms, 75 k-points): 2.6 min on 16 vCPUs (AMD EPYC).", "Our DFT code, PBE-based global hybrid single point with band energies (10 atoms, 75 k-points, bands at 6 k-points): 4.7 min on 16 vCPUs (AMD EPYC).", "Our DFT code, range-separated hybrid single point (10 atoms, 75 k-points): 82 s on 16 vCPUs (AMD EPYC).", "Our DFT code, r²SCAN+SOC single point with band energies (10 atoms, 3×3×3 k-mesh, with a search for the band edges over many further k-points): 9 s on 16 vCPUs (AMD EPYC)."]}}